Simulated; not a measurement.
{"formula": "Pb3Zr2TiO9", "space_group": "Cm", "property": "surface energy and band edges", "of": {"face": "(1 1 0)", "terminations": ["half a plane of O, with 2 O at 0.10 Å beneath it as cut", "half a plane of O, with Ti at 1.82 Å beneath it as cut"]}, "method": {"name": "r²SCAN on a slab", "program": "dft"}, "notes": ["The cut leaves half of one plane on each side, and a face that ends in a whole plane can have very different values.", "The slab's two sides differ, so its energy and stress are their means, and any pair of numbers is in the order of the terminations.", "The slab is bare and stoichiometric. A learned potential (PET-OMat) chose its cut.", "The values leave out spin–orbit coupling.", "The remaining notes are on the crystal's structure and ground state.", "In a wide-gap oxide of Ti, V, Nb, Ta, Mo or W, the gap in r²SCAN is typically 0 to 15% below the measured edge of absorption, by our tests.", "With spin–orbit coupling a gap in r²SCAN is usually too narrow, so it needn't be nearer the real one than the gap without."], "caution": "Some of these results are doubtful; see the notes after them.", "structure": {"cell": {"a": 5.96, "b": 5.84, "c": 12.179, "beta": 90.65}, "sites": [["Pb", "2a", 0, 0, 0], ["Pb", "2a", 0.0036, 0, 0.3425], ["Pb", "2a", 0.0024, 0, 0.6864], ["Zr", "2a", 0.4472, 0, 0.1843], ["Zr", "2a", 0.4486, 0, 0.5276], ["Ti", "2a", 0.4715, 0, 0.8564], ["O", "2a", 0.3997, 0, 0.0159], ["O", "2a", 0.403, 0, 0.7053], ["O", "2a", 0.4046, 0, 0.3602], ["O", "4b", 0.1586, 0.2517, 0.8633], ["O", "4b", 0.1656, 0.2363, 0.1965], ["O", "4b", 0.1679, 0.2369, 0.5393]], "relaxed_in": "r²SCAN", "starting_structure": "a calculated one from the Materials Project", "slab": {"atoms": 150, "thickness_A": 20.9, "surface_cell": {"a": 8.34, "b": 12.18, "gamma": 89.5}}}, "values": {"mean_surface_energy_J_per_m2": null, "ionisation_energy_eV": null, "electron_affinity_eV": null}, "ground_state": {"method": "r²SCAN", "program": "dft", "energy_above_hull_meV_per_atom": 32, "magnetic_order": "none"}, "notes_on_the_results": {"notes": ["As cut, the slab has an electric field inside, from a polar cut or from charge that passes between its sides, and it wasn't relaxed. Another termination of this face needn't have one. Such a field tilts a slab's levels, and makes its energy depend on its thickness. So its figures are unreliable, and none is given as a value.", "The cut breaks 3.9 Zr–O (2.02 Å), 2.0 Ti–O (1.83 to 2.38 Å) and 1.0 Pb–O (2.42 Å) bonds per nm², besides 11.8 Pb–O (2.76 to 3.08 Å) contacts, for the two new faces together."], "on_the_method": {"known_error": "None applies, since it gives no value."}}, "run_times": {"this_property": ["The learned potential PET-OMat, first guess at the structure, which DFT may not use (15 atoms): 15 s on 4 vCPUs (AMD EPYC).", "The learned potential PET-OMat, screening and relaxations of candidate slabs, 5 runs (at most 128 atoms): from 2.5 min (1 face) to 10 min (12 faces) on 16 vCPUs, summing to 23 min.", "r²SCAN single point, 27 runs: from 12 s (30 atoms, 36 k-points) to 18 min (150 atoms, 35 k-points, cell with vacuum) on 16 vCPUs, summing to 75 min.", "r²SCAN single point, 5 runs: from 20 s (15 atoms, 70 k-points) to 31 s (30 atoms, 32 k-points) on 4 vCPUs (AMD EPYC), summing to 1.9 min.", "r²SCAN relaxation in a fixed cell (45 atoms, 8 k-points, cell with vacuum, 8 steps): 48 s on 16 vCPUs (AMD EPYC).", "r²SCAN single point with band energies (15 atoms, 36 k-points, bands at 1 k-point): 11 s on 4 vCPUs (AMD EPYC).", "HSE06 single point with band energies (15 atoms, 36 k-points, bands at 3 k-points): 28 s on 16 vCPUs (AMD EPYC).", "Together these used 27 vCPU-hours.", "These runs were for 10 cuts of its faces together."]}}